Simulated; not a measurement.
{"formula": "Ba2Cu2RhO6", "space_group": "R-3m", "property": "magnetic moments under pressure", "method": {"name": "r²SCAN, from cells of slightly less and more volume with the shape and atoms relaxed, at 0 K", "program": "dft", "known_error": "In our tests of r²SCAN on three strongly magnetic metals, the net moment's fall with pressure was within 12% of the measured one in two of them, but three times too small in YFe₂, and in 29 crystals whose d ln m/d ln V was 1 or more, another meta-GGA found no magnetic order in half, and typically differed by a factor of two in the rest."}, "notes": ["The remaining notes are on the crystal's structure and ground state.", "r²SCAN binds monovalent Cu in oxides too weakly against divalent Cu and the metal, by about 0.1 eV for each Cu atom in our test against measurement. So it makes Cu₂O unstable against CuO and Cu, though the real one is stable.", "Without a U, r²SCAN can turn an insulating oxide or halide with moments into a metal.", "r²SCAN can give a metal moments that are too large, or that the real one lacks, and can choose the wrong order."], "caution": "The crystal's structure or ground state is in some doubt; see the notes after the results.", "values": {"log_moment_slope_with_log_volume": 0.12, "hydrostatic_bulk_modulus_GPa": 105}, "structure": {"cell": {"a": 5.824, "c": 15.899}, "sites": [["Ba", "6c", 0, 0, 0.2223], ["Cu", "6c", 0, 0, 0.4129], ["Rh", "3a", 0, 0, 0], ["O", "18h", 0.1525, 0.8475, 0.0801]], "relaxed_in": "r²SCAN", "starting_structure": "a calculated one from the Alexandria database"}, "ground_state": {"method": "r²SCAN", "program": "dft", "energy_above_hull_meV_per_atom": 98, "magnetic_order": "ferromagnetic", "kind_of_order_is_decided_in_this_method": false}, "notes_on_the_results": {"notes": ["With 2% less and more volume (steps of 0.02 in ln V), and the shape and atoms relaxed, in the same magnetic order, the pressure changes by +2.22 and −1.99 GPa, which is a bulk modulus of 105 GPa. Each 1% of volume changes a by 0.20% and c by 0.59%.", "The integral of the spin density's size, which is 0.30 μB per atom, changes by −0.24% when squeezed and by +0.23% when stretched, so d ln m/d ln V is 0.12. The net moment doesn't change.", "The remaining notes are on the crystal's structure and ground state.", "The magnetic order is undecided, since the lowest states are too close to rank with confidence.", "The Rh ions lie on a symmetry axis and, by a rough count from the net moment, may have their d level partly filled, and no run started from a Jahn–Teller distortion that alternates from ion to ion. So r²SCAN could have missed a gap that needs such a distortion, or an order of the orbitals or charges.", "The ground state leaves out spin–orbit coupling, which is strong on Rh, and can change or remove the moments, and with them the order and any gap."]}, "run_times": {"this_property": ["r²SCAN relaxation in a fixed cell, 5 runs (11 atoms, 9×9×9 k-mesh, spin-polarised): from 23 s (4 steps) to 44 s (5 steps) on 16 vCPUs (Intel Xeon), summing to 2.9 min."]}}